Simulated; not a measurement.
{"formula": "AlTaO4", "space_group": "Cmmm", "property": "electric field gradients and quadrupole couplings", "method": {"name": "r²SCAN", "program": "dft", "known_error": "In our tests on 74 crystals, 83 quadrupole couplings of various elements lay typically 10% from the measured ones, and within 25% four times in five, though small ones can be far off."}, "notes": ["The gradients are for atoms at rest. Vzz is the tensor's principal value of largest size. A coupling is the size of eQVzz/h, for the isotope's tabulated quadrupole moment Q (Stone, IAEA, INDC(NDS)-0833, 2021). A site's number counts its element's sites in the structure's order.", "Spin–orbit coupling is left out, which can move the gradients at and beside Ta. In our tests it moved some heavy elements' by next to nothing, and Bi's in Bi₂Se₃ by over half.", "The remaining notes are on the crystal's structure and ground state.", "The gap in r²SCAN is typically 20 to 30% too narrow, by our tests."], "caution": "Some of these results are doubtful; see the notes after them.", "structure": {"cell": {"a": 6.38, "b": 6.497, "c": 2.987}, "sites": [["Al", "2a", 0, 0, 0], ["Ta", "2c", 0.5, 0, 0.5], ["O", "4h", 0.1917, 0, 0.5], ["O", "4i", 0, 0.2987, 0]], "relaxed_in": "r²SCAN", "starting_structure": "a calculated one from the Alexandria database"}, "values": {"sites": {"Al": {"Vzz_1e21_V_per_m2": -1.39, "asymmetry": 0.69, "Vzz_axis": "along c", "isotope": "27Al", "quadrupole_coupling_size_MHz": 4.91, "highest_NQR_line_MHz": 1.37}, "Ta": {"Vzz_1e21_V_per_m2": -20.5, "asymmetry": 0.7, "isotope": "181Ta", "quadrupole_coupling_size_MHz": 1574, "highest_NQR_line_MHz": 320}, "O1": {"Vzz_1e21_V_per_m2": -3.71, "asymmetry": 0.73, "isotope": "17O", "quadrupole_coupling_size_MHz": 2.29, "highest_NQR_line_MHz": 0.635}, "O2": {"Vzz_1e21_V_per_m2": -4.11, "asymmetry": 0.95, "isotope": "17O", "quadrupole_coupling_size_MHz": 2.54, "highest_NQR_line_MHz": 0.678}}}, "ground_state": {"method": "r²SCAN", "program": "dft", "energy_above_hull_meV_per_atom": 57, "magnetic_order": "none"}, "notes_on_the_results": {"notes": ["By Löwdin's projections, Al's p orbital along the axis of Vzz holds 0.43 electrons, and the two across it 0.42 each on average. These counts move charge from anions to cations, so they compare only between sites with like neighbours, and to about 0.03 electron. In our tests an imbalance of under 0.2 electron followed the gradient poorly.", "Where the asymmetry is near 1, Vzz's sign and axis say little.", "The remaining notes are on the crystal's structure and ground state.", "The crystal lies 57 meV per atom above another structure of this formula, a measured one (COD 9004254) in space group Pbcn."]}, "run_times": {"this_property": ["r²SCAN single point with electric field gradients (6 atoms, 576 k-points): 7 s on 4 vCPUs (AMD EPYC).", "r²SCAN single point (6 atoms, 576 k-points): 7 s on 4 vCPUs (AMD EPYC).", "Together these used 56 vCPU-seconds."]}}